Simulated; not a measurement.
{"material": "P6₃/mmc RhTe(10-10) on R-3m Ti₅Al₂C₃(0001)", "family": "joints between two conductors", "design": {"substrate": "Ti5Al2C3", "film": "RhTe", "fit": 1}, "method": "One abrupt interface between two stoichiometric slabs in vacuum, at 0 K, with the film strained to the substrate. Indices are on the axes of each space group's standard setting. Each crystal was relaxed beforehand in r²SCAN+rVV10 in VASP. The learned potential PET-MAD ranked its faces and endings, and with D3 chose the arrangement, and but for magnetic metals and some other magnets set the film's thinning and inner displacements and each slab's far face, which DFT holds as they are. r²SCAN+rVV10 in our DFT code (PAW, 480 eV, dipole correction) relaxed up to 6 Å on each side of the interface, and the same atoms of each slab alone, for up to three pairs of endings. The values are those of the pair with the highest work of separation less the cost of its two cuts, which is the potential's less what the bare slabs gain in DFT.", "check_against_measurements": {"summary": "The works were compared with published values for 30 pairs. The 6 pairs of solid elements, whose values rest on estimated surface energies, were 0.27 J/m² off (root mean square), but the 24 of a metal on a carbide, nitride or boride, mostly measured as liquid drops and then raised by 28% (the median by which the solid metals' calculated surface energies exceed their liquids' measured surface tensions), were 1.3 J/m² too high on average, and their differences hardly beat predicting none (1.15 against 1.26 J/m²). The work functions of 41 faces, nearly all of elements, were 0.31 eV off, and 0.11 eV too low on average. Works between other compounds, and the distance, are unchecked. About a fifth of the library was added after this comparison: most of its magnets, ordered alloys and semimetals, every crystal of over 24 atoms, and those with Pr, Nd or a noble gas.", "properties": {"work of separation": {"bar": "missed, with an error in a change of 1.18 J/m², against a bar of 0.45 and 1.44 for predicting no change", "least_change_taken_as_resolved": "1.45 J/m²"}, "contact potential": {"bar": "missed, with an error in a change of 0.41 eV, against a bar of 0.30 and 0.82 for predicting no change", "least_change_taken_as_resolved": "0.45 eV"}}}, "warnings": ["Nothing tests how far the two crystals would react in time, or whether this interface could be grown. Other faces, endings or oxygen contents can give very different values."], "caution": "Some of these results are doubtful; see the notes after them.", "substrate": {"formula": "Ti5Al2C3", "space_group": "R-3m", "lattice_lengths_A": [3.061, 3.061, 48.44], "face": "(0001)", "cells_in_the_ending": 1, "outer_planes_before_relaxing": "Ti, C at 1.1 Å, Ti at 2.4 Å", "on_the_relaxed_bare_face": "each element's outermost atom lies at a depth of 0.0 Å for Ti, 1.0 Å for C and 7.0 Å for Al", "bare_work_function_eV": 4.82}, "film": {"formula": "RhTe", "space_group": "P6_3/mmc", "lattice_lengths_A": [4.006, 4.006, 5.693], "face": "(10-10)", "cells_in_the_ending": 1, "outer_planes_before_relaxing": "Te, Rh₂ at 1.2 Å, Te at 2.3 Å", "on_the_relaxed_bare_face": "each element's outermost atom lies at a depth of 0.0 Å for Te and 1.2 Å for Rh", "note": "The lattice lengths are the unstrained crystal's, and the bare levels the strained film's.", "bare_work_function_eV": 4.79}, "fit": "4 cells of RhTe(10-10) on 11 of Ti₅Al₂C₃(0001), with [1-210] along [41-50], in 89.3 Å² and 174 atoms; the film is strained by +2.3% and −4.3% in the plane and +1.4% along its normal", "values": {"work_of_separation_J_per_m2": 3.38, "shortest_distance_across_A": 2.42, "contact_potential_eV": -0.03}, "standard_errors": {}, "definitions": {"work_of_separation_J_per_m2": "The energy to part the interface into two relaxed slabs, with the film still strained.", "shortest_distance_across_A": "The shortest distance between an atom of the substrate and one of the film.", "contact_potential_eV": "The film's work function less the substrate's, on the bare faces that join."}, "search": ["the learned potential PET-MAD, with D3's dispersion, relaxed 30 placings of 3 pairs of endings, and has a work of separation of 3.67 J/m² for this one", "Ti₅Al₂C₃ ends, before relaxing and in one cell of its face, in Ti, C at 1.1 Å, Ti at 2.4 Å", "RhTe ends, before relaxing and in one cell of its face, in Te, Rh₂ at 1.2 Å, Te at 2.3 Å"], "other_endings": ["in the same DFT with Ti₅Al₂C₃ ending in Al, Ti at 2.3 Å, which ranks 1.30 J/m² behind: contact potential +0.46 eV and work of separation 2.08 J/m², with a bare work function of 4.32 eV for Ti₅Al₂C₃ and Rh–Al nearest across (its joined cell's furthest atom, of Rh, moved 1.98 Å; less sure, for a rearranged joined cell)", "in the same DFT with Ti₅Al₂C₃ ending in Al, Ti at 2.3 Å, which ranks 1.40 J/m² behind: contact potential +0.42 eV and work of separation 2.01 J/m², with a bare work function of 4.37 eV for Ti₅Al₂C₃ and Rh–Al nearest across (its joined cell's furthest atom, of Rh, moved 1.73 Å; less sure, for a rearranged joined cell)"], "bonding": "shortest distance across 2.42 Å (Rh–Ti, the film's atom first); contacts within 1.17 times their covalent radii and 0.7 Å of both atoms' shortest: Rh–Ti 17.9 per nm² at 2.42–3.51 Å, Te–Ti 12.3 per nm² at 2.62–3.04 Å", "structure": {"cell_A": [[-1.53, 7.953, 0.0], [-10.713, -2.651, 0.0], [0.0, 0.0, 43.2]], "symbols": "Al Ti C Ti Al Ti C Ti C Ti Al Ti C Ti Al Ti C Ti C Ti Al Ti C Ti Al Ti C Ti C Ti Al Ti C Ti Al Ti C Ti C Ti Al Ti C Ti Al Ti C Ti C Ti Al Ti C Ti Al Ti C Ti C Ti Al Ti C Ti Al Ti C Ti C Ti Al Ti C Ti Al Ti C Ti C Ti Al Ti C Ti Al Ti C Ti C Ti Al Ti C Ti Al Ti C Ti C Ti Al Ti C Ti Al Ti C Ti C Ti Te Rh Rh Te Te Rh Rh Te Te Rh Rh Te Te Rh Rh Te Te Rh Rh Te Te Rh Rh Te Te Rh Rh Te Te Rh Rh Te Te Rh Rh Te Te Rh Rh Te Te Rh Rh Te Te Rh Rh Te Te Rh Rh Te Te Rh Rh Te Te Rh Rh Te Te Rh Rh Te", "substrate_atoms": 110, "positions_from_the_learned_potential_A": [[-7.65, 0.88, 7.31], [-9.18, -0.0, 9.54], [-9.18, 1.77, 10.7], [-7.65, 0.88, 11.84], [-9.18, 0.0, 14.09], [-7.65, 0.88, 16.37], [-9.19, 1.77, 17.45], [-9.18, -0.02, 18.75], [-7.64, 0.84, 20.02], [-9.15, 1.76, 21.02], [-9.18, 3.53, 7.31], [-10.71, 2.65, 9.54], [-10.71, 4.42, 10.7], [-9.18, 3.53, 11.84], [-10.71, 2.65, 14.09], [-9.18, 3.53, 16.37], [-10.71, 4.41, 17.45], [-10.73, 2.66, 18.76], [-9.18, 3.54, 20.06], [-10.67, 4.43, 21.18], [-4.59, 0.88, 7.31], [-6.12, -0.0, 9.54], [-6.12, 1.77, 10.7], [-4.59, 0.88, 11.84], [-6.12, 0.0, 14.09], [-4.59, 0.88, 16.37], [-6.12, 1.76, 17.44], [-6.14, -0.02, 18.72], [-4.61, 0.88, 19.97], [-6.11, 1.72, 21.07], [-6.12, 3.53, 7.31], [-7.65, 2.65, 9.54], [-7.65, 4.42, 10.7], [-6.12, 3.53, 11.84], [-7.65, 2.65, 14.09], [-6.12, 3.53, 16.37], [-7.66, 4.42, 17.45], [-7.65, 2.66, 18.74], [-6.13, 3.54, 20.02], [-7.6, 4.47, 21.21], [-7.65, 6.18, 7.31], [-9.18, 5.3, 9.54], [-7.65, -0.88, 10.7], [-7.65, 6.18, 11.84], [-9.18, 5.3, 14.09], [-7.65, 6.19, 16.37], [-7.66, -0.89, 17.45], [-9.19, 5.3, 18.76], [-7.68, 6.17, 20.05], [-7.61, -0.88, 21.21], [-1.52, 0.88, 7.31], [-3.06, -0.0, 9.54], [-3.06, 1.77, 10.7], [-1.53, 0.88, 11.84], [-3.06, 0.0, 14.09], [-1.53, 0.88, 16.37], [-3.06, 1.77, 17.44], [-3.06, 0.0, 18.72], [-1.53, 0.88, 20.04], [-3.09, 1.76, 21.06], [-3.06, 3.53, 7.31], [-4.59, 2.65, 9.54], [-4.59, 4.42, 10.7], [-3.06, 3.53, 11.84], [-4.59, 2.65, 14.09], [-3.06, 3.53, 16.37], [-4.59, 4.42, 17.44], [-4.59, 2.67, 18.72], [-3.06, 3.55, 20.0], [-4.59, 4.45, 21.09], [-4.59, 6.18, 7.31], [-6.12, 5.3, 9.54], [-4.59, -0.88, 10.7], [-4.59, 6.18, 11.84], [-6.12, 5.3, 14.09], [-4.59, 6.19, 16.37], [-4.59, -0.89, 17.44], [-6.13, 5.3, 18.73], [-4.58, 6.19, 19.98], [-4.61, -0.91, 21.09], [-9.18, -1.77, 7.31], [-12.24, 5.3, 9.54], [-10.71, -0.88, 10.7], [-9.18, -1.77, 11.84], [-10.71, -2.65, 14.09], [-9.18, -1.77, 16.37], [-10.71, -0.89, 17.45], [-12.23, 5.3, 18.76], [-9.17, -1.77, 20.05], [-10.75, -0.86, 21.1], [-10.71, 0.88, 7.31], [-1.53, 2.65, 9.54], [-1.53, 4.42, 10.7], [-10.71, 0.88, 11.84], [-1.53, 2.65, 14.09], [-10.71, 0.88, 16.37], [-1.52, 4.42, 17.45], [-1.53, 2.67, 18.74], [-10.72, 0.89, 20.07], [-1.59, 4.42, 21.22], [-1.52, 6.18, 7.31], [-3.06, 5.3, 9.54], [-3.06, 7.07, 10.7], [-1.53, 6.18, 11.84], [-3.06, 5.3, 14.09], [-1.53, 6.19, 16.37], [-3.06, 7.07, 17.45], [-3.04, 5.3, 18.73], [-1.5, 6.19, 20.09], [-3.08, 7.01, 21.12], [-7.78, 5.06, 35.89], [-7.94, -1.26, 34.63], [-5.33, -0.56, 34.63], [-4.34, 1.74, 33.64], [-6.64, -0.91, 32.39], [-8.36, 0.75, 31.27], [-5.68, 1.41, 31.27], [-3.96, -0.24, 30.08], [-7.78, 5.06, 28.92], [-7.96, -1.28, 27.65], [-5.32, -0.58, 27.69], [-4.38, 1.72, 26.56], [-6.6, -1.06, 25.25], [-8.84, 4.74, 23.56], [-6.23, 5.52, 23.17], [-3.06, -0.01, 23.3], [-2.43, 6.38, 35.89], [-2.58, 0.06, 34.63], [-10.69, -1.88, 34.63], [-9.7, 0.42, 33.64], [-1.28, 0.42, 32.39], [-3.01, 2.08, 31.27], [-11.04, 0.09, 31.27], [-9.31, -1.57, 30.08], [-2.43, 6.39, 28.92], [-2.64, 0.07, 27.71], [-10.63, -1.92, 27.89], [-9.61, 0.45, 26.61], [-1.13, 0.55, 25.61], [-3.4, 5.54, 23.2], [-11.83, 4.11, 24.39], [-9.38, -1.55, 23.32], [-7.02, 1.08, 35.89], [-8.7, 2.71, 34.63], [-6.1, 3.42, 34.63], [-5.11, 5.72, 33.64], [-7.4, 3.07, 32.39], [-9.13, 4.73, 31.27], [-6.44, 5.39, 31.27], [-4.72, 3.74, 30.08], [-7.02, 1.09, 28.92], [-8.79, 2.74, 27.72], [-6.11, 3.38, 27.65], [-5.16, 5.7, 26.49], [-7.58, 3.02, 25.38], [-8.21, 0.74, 24.1], [-5.65, 0.27, 23.16], [-5.16, 3.01, 23.39], [-1.66, 2.4, 35.89], [-3.35, 4.04, 34.63], [-11.46, 2.09, 34.63], [-10.46, 4.39, 33.64], [-2.05, 4.4, 32.39], [-3.77, 6.05, 31.27], [-11.8, 4.07, 31.27], [-10.08, 2.41, 30.08], [-1.66, 2.41, 28.92], [-3.43, 4.04, 27.71], [-11.45, 2.07, 27.79], [-10.53, 4.38, 26.66], [-2.12, 4.49, 25.42], [-2.55, 2.94, 23.11], [-11.05, 0.13, 24.48], [-10.23, 2.4, 23.31]], "relaxed_positions_A": [[-7.65, 0.88, 7.31], [-9.18, -0.0, 9.54], [-9.18, 1.77, 10.7], [-7.65, 0.88, 11.84], [-9.18, 0.0, 14.09], [-7.65, 0.88, 16.37], [-9.18, 1.76, 17.46], [-9.18, -0.02, 18.74], [-7.63, 0.85, 20.04], [-9.15, 1.76, 21.04], [-9.18, 3.53, 7.31], [-10.71, 2.65, 9.54], [-10.71, 4.42, 10.7], [-9.18, 3.53, 11.84], [-10.71, 2.65, 14.09], [-9.18, 3.53, 16.37], [-10.71, 4.42, 17.46], [-10.72, 2.65, 18.76], [-9.18, 3.53, 20.05], [-10.67, 4.42, 21.17], [-4.59, 0.88, 7.31], [-6.12, -0.0, 9.54], [-6.12, 1.77, 10.7], [-4.59, 0.88, 11.84], [-6.12, 0.0, 14.09], [-4.59, 0.88, 16.37], [-6.13, 1.76, 17.45], [-6.13, -0.01, 18.72], [-4.6, 0.88, 19.99], [-6.09, 1.72, 21.07], [-6.12, 3.53, 7.31], [-7.65, 2.65, 9.54], [-7.65, 4.42, 10.7], [-6.12, 3.53, 11.84], [-7.65, 2.65, 14.09], [-6.12, 3.53, 16.37], [-7.66, 4.41, 17.45], [-7.65, 2.66, 18.74], [-6.13, 3.54, 20.02], [-7.61, 4.47, 21.18], [-7.65, 6.18, 7.31], [-9.18, 5.3, 9.54], [-7.65, -0.88, 10.7], [-7.65, 6.18, 11.84], [-9.18, 5.3, 14.09], [-7.65, 6.19, 16.37], [-7.66, -0.89, 17.45], [-9.19, 5.3, 18.76], [-7.67, 6.17, 20.03], [-7.61, -0.87, 21.19], [-1.52, 0.88, 7.31], [-3.06, -0.0, 9.54], [-3.06, 1.77, 10.7], [-1.53, 0.88, 11.84], [-3.06, 0.0, 14.09], [-1.53, 0.88, 16.37], [-3.06, 1.77, 17.45], [-3.06, 0.0, 18.73], [-1.53, 0.89, 20.05], [-3.07, 1.77, 21.09], [-3.06, 3.53, 7.31], [-4.59, 2.65, 9.54], [-4.59, 4.42, 10.7], [-3.06, 3.53, 11.84], [-4.59, 2.65, 14.09], [-3.06, 3.53, 16.37], [-4.59, 4.42, 17.45], [-4.59, 2.66, 18.73], [-3.06, 3.55, 19.99], [-4.6, 4.45, 21.07], [-4.59, 6.18, 7.31], [-6.12, 5.3, 9.54], [-4.59, -0.88, 10.7], [-4.59, 6.18, 11.84], [-6.12, 5.3, 14.09], [-4.59, 6.19, 16.37], [-4.59, -0.89, 17.45], [-6.13, 5.3, 18.72], [-4.58, 6.19, 19.98], [-4.62, -0.9, 21.09], [-9.18, -1.77, 7.31], [-12.24, 5.3, 9.54], [-10.71, -0.88, 10.7], [-9.18, -1.77, 11.84], [-10.71, -2.65, 14.09], [-9.18, -1.77, 16.37], [-10.71, -0.89, 17.46], [-12.24, 5.3, 18.76], [-9.18, -1.77, 20.06], [-10.76, -0.86, 21.09], [-10.71, 0.88, 7.31], [-1.53, 2.65, 9.54], [-1.53, 4.42, 10.7], [-10.71, 0.88, 11.84], [-1.53, 2.65, 14.09], [-10.71, 0.88, 16.37], [-1.53, 4.42, 17.46], [-1.54, 2.66, 18.74], [-10.72, 0.89, 20.07], [-1.6, 4.4, 21.18], [-1.52, 6.18, 7.31], [-3.06, 5.3, 9.54], [-3.06, 7.07, 10.7], [-1.53, 6.18, 11.84], [-3.06, 5.3, 14.09], [-1.53, 6.19, 16.37], [-3.06, 7.07, 17.45], [-3.05, 5.3, 18.73], [-1.51, 6.18, 20.09], [-3.08, 7.0, 21.12], [-7.8, 5.06, 35.96], [-7.95, -1.25, 34.7], [-5.35, -0.55, 34.7], [-4.35, 1.75, 33.71], [-6.65, -0.9, 32.46], [-8.38, 0.76, 31.34], [-5.69, 1.42, 31.34], [-3.97, -0.23, 30.15], [-7.8, 5.07, 28.99], [-7.99, -1.26, 27.76], [-5.33, -0.55, 27.77], [-4.4, 1.72, 26.63], [-6.62, -1.09, 25.31], [-8.87, 4.73, 23.51], [-6.29, 5.51, 23.12], [-3.09, -0.07, 23.33], [-2.44, 6.39, 35.96], [-2.59, 0.07, 34.7], [-10.7, -1.87, 34.7], [-9.71, 0.43, 33.71], [-1.29, 0.43, 32.46], [-3.02, 2.09, 31.34], [-11.05, 0.1, 31.34], [-9.33, -1.56, 30.15], [-2.44, 6.4, 28.99], [-2.65, 0.07, 27.78], [-10.66, -1.92, 27.95], [-9.62, 0.47, 26.69], [-1.17, 0.55, 25.66], [-3.41, 5.55, 23.17], [-11.85, 4.09, 24.45], [-9.43, -1.59, 23.34], [-7.03, 1.09, 35.96], [-8.72, 2.72, 34.7], [-6.11, 3.43, 34.7], [-5.12, 5.73, 33.71], [-7.42, 3.08, 32.46], [-9.14, 4.74, 31.34], [-6.46, 5.4, 31.34], [-4.74, 3.75, 30.15], [-7.03, 1.1, 28.99], [-8.78, 2.75, 27.79], [-6.12, 3.4, 27.73], [-5.16, 5.71, 26.58], [-7.59, 3.0, 25.43], [-8.26, 0.67, 24.16], [-5.69, 0.25, 23.18], [-5.15, 3.03, 23.37], [-1.68, 2.41, 35.96], [-3.36, 4.05, 34.7], [-11.47, 2.1, 34.7], [-10.48, 4.4, 33.71], [-2.06, 4.41, 32.46], [-3.78, 6.06, 31.34], [-11.81, 4.07, 31.34], [-10.09, 2.42, 30.15], [-1.68, 2.42, 28.99], [-3.44, 4.02, 27.8], [-11.46, 2.1, 27.87], [-10.52, 4.4, 26.72], [-2.13, 4.5, 25.52], [-2.52, 2.95, 23.13], [-11.07, 0.15, 24.55], [-10.26, 2.39, 23.33]], "largest_force_eV_per_A": 0.058}, "notes_on_the_results": {"warnings": ["The joined cell has rearranged, moving an atom of Rh in RhTe by 1.6 Å, and another search could end elsewhere."]}, "run_times": ["structure search with the learned potential PET-MAD and D3 (174 atoms): 661 s on 16 vCPUs (AMD EPYC).", "r²SCAN+rVV10 relaxation of a slab in our DFT code, 7 runs (64 to 174 atoms): 55 to 1,074 s each on 16 vCPUs (AMD EPYC, Intel Xeon).", "r²SCAN+rVV10 single point of a slab in our DFT code, 3 runs (174 atoms): 199 to 419 s each on 60 vCPUs (AMD EPYC, Intel Xeon).", "r²SCAN+rVV10 single point of a slab in our DFT code, 4 runs (64 to 110 atoms): 120 to 436 s each on 16 vCPUs (AMD EPYC, Intel Xeon)."]}